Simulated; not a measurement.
{"formula": "MoSI", "space_group": "F-43m", "property": "effective masses", "method": {"name": "r²SCAN without spin–orbit coupling or phonons, as the bare bands' conductivity masses, averaged over each edge's carriers at 300 K", "program": "The DFT code and BoltzTraP2 26.3.1", "known_error": "We have no test on bands as narrow as its holes', whose masses depend strongly on the functional, and whose real carriers often hop as small polarons, while in our tests the electrons' masses of 12 semiconductors were 8% off HSE06's."}, "notes": ["The distance to the next band is the least at one k-point, among the states within 0.1 eV of the edge.", "Spin–orbit coupling on its heavy atoms can change the masses markedly.", "Coordinates of k are in the reciprocal axes of the conventional cell."], "caution": "Some of these results are doubtful; see the notes after them.", "structure": {"cell": {"a": 10.471}, "sites": [["Mo", "16e", 0.0939, 0.0939, 0.0939], ["S", "16e", 0.8738, 0.8738, 0.8738], ["I", "16e", 0.3736, 0.3736, 0.3736]], "relaxed_in": "r²SCAN", "starting_structure": "a calculated one from the Materials Project"}, "values": {"electron_mass_mₑ": 0.69, "electron_density_of_states_mass_mₑ": 1.4, "effective_density_of_conduction_states_at_300_K_per_cm3": 4.1e+19, "conduction_bottom_at": "X", "distance_to_the_next_conduction_band_eV": 0.58, "hole_mass_mₑ": 6.2, "hole_density_of_states_mass_mₑ": 10, "effective_density_of_valence_states_at_300_K_per_cm3": 7.9e+20, "valence_top_at": "Γ", "distance_to_the_next_valence_band_eV": 0.0}, "ground_state": {"method": "r²SCAN", "program": "dft", "energy_above_hull_meV_per_atom": 0, "magnetic_order": "none"}, "notes_on_the_results": {"notes": ["Three bands meet at the valence top, to within 5 meV.", "With spin–orbit coupling the valence top is at a point near k = (0.17, 0, 0), so the holes' masses may differ from these.", "The remaining notes are on the crystal's structure and ground state.", "At its size, the gap in r²SCAN is typically 20 to 40% too narrow, by our tests, and can be under half the real one."]}, "run_times": {"this_property": ["r²SCAN single point with band energies (12 atoms, 3×3×3 k-mesh, bands at 16 k-points): 9 s on 4 vCPUs (AMD EPYC).", "r²SCAN single point with band energies, 4 runs (12 atoms, 3×3×3 k-mesh): from 16 s (bands at 80 k-points) to 45 s (bands at 320 k-points) on 16 vCPUs (Intel Xeon), summing to 2.1 min.", "BoltzTraP2, band interpolation and Boltzmann transport (12 atoms, 4 bands, 150 irreducible k-points): 4 s on 4 vCPUs (AMD EPYC).", "Together these used 34 vCPU-minutes."]}}